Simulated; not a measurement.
{"formula": "Sr6Au2O", "space_group": "P2_1/c", "property": "Bader charges", "method": {"name": "r²SCAN, with Bader's analysis of the density", "program": "our DFT code", "known_error": "In our tests on over 100 crystals, our DFT code's and VASP's mean charges of an element differed by 0.01 e in the median, and by about 0.3 e at most, in perchlorates, where our DFT code's match a calculation with all the electrons."}, "notes": ["Sites are numbered by element in the order of the structure's list, and are given only where an element's atoms differ by 0.05 e or more.", "A Bader charge is not an oxidation state: in a salt it's usually smaller, and in an alloy it also counts how the atoms share the space.", "Our own script averages the atoms' charges, and gives any maximum of the density on a bond between two like atoms of a non-metal or metalloid to those atoms.", "Electrons between the atoms, as in an electride, count as an atom's unless the density has a maximum there.", "The values leave out spin–orbit coupling."], "structure": {"cell": {"a": 7.201, "b": 8.069, "c": 12.313, "beta": 123.38}, "sites": [["Sr", "4e", 0.1099, 0.0337, 0.2347], ["Sr", "4e", 0.2198, 0.6992, 0.0625], ["Sr", "4e", 0.359, 0.1647, 0.0567], ["Au", "4e", 0.2955, 0.1081, 0.7555], ["O", "2a", 0, 0, 0]], "relaxed_in": "r²SCAN", "starting_structure": "a calculated one from the Alexandria database"}, "values": {"mean_charges_e": {"Sr": 1.15, "Au": -2.64, "O": -1.59}, "charges_of_unlike_sites_e": {"Sr1": 1.15, "Sr2": 1.11, "Sr3": 1.18}, "mean_basin_volumes_Å3": {"Sr": 26.5, "Au": 60.5, "O": 18.9}}, "ground_state": {"method": "r²SCAN", "program": "our DFT code", "energy_above_hull_meV_per_atom": 50, "magnetic_order": "none"}, "run_times": {"this_property": ["Our DFT code, r²SCAN single point with Bader charges (18 atoms, 144 k-points): 42 s on 16 vCPUs (Intel Xeon)."]}}